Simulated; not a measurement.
{"formula": "BaSrCdBiAs", "space_group": "Cmc2_1", "property": "refractive index and optical absorption", "method": {"name": "r²SCAN with spin–orbit coupling, by independent particles, with the shift that would give HSE06's gap without the coupling, and without excitons, local fields or phonons", "program": "dft", "known_error": "In our tests it missed 15 measured gaps of compounds of Tl, Pb or Bi by 0.4 eV on average, mostly too low, and eight refractive indices were 4% too high."}, "notes": ["Each transition is smeared by 0.1 eV, which limits how well an onset is placed.", "The remaining notes are on the crystal's structure and ground state.", "The ground state's two gaps alone don't show whether spin–orbit coupling has inverted the bands.", "Without spin–orbit coupling, the gap in r²SCAN+rVV10 of a compound of Pb, Bi or Po can be far wider than the real one, as it is in PbTe and Bi₂Te₃.", "With spin–orbit coupling a gap in r²SCAN+rVV10 is usually too narrow, unless the bands are inverted, so it needn't be nearer the real one than the gap without."], "caution": "Some of these results are doubtful; see the notes after them.", "structure": {"cell": {"a": 4.712, "b": 17.538, "c": 8.096}, "sites": [["Ba", "4a", 0, 0.2209, 0], ["Sr", "4a", 0, 0.0305, 0.3766], ["Cd", "4a", 0, 0.4083, 0.2113], ["Bi", "4a", 0, 0.4265, 0.5892], ["As", "4a", 0, 0.1625, 0.6211]], "relaxed_in": "r²SCAN+rVV10", "starting_structure": "a calculated one from the Open Quantum Materials Database"}, "values": {"refractive_index_at_long_wavelengths": 3.43, "electronic_permittivity": 11.7, "refractive_index_at_589_nm": 3.95, "refractive_index_at_589_nm_by_polarisation": {"along a": 3.81, "along b": 3.92, "along c": 4.13}, "birefringence_at_long_wavelengths": 0.207, "birefringence_at_589_nm": 0.322, "abbe_number": null, "onset_of_direct_absorption_at_1_per_μm_eV": 0.6, "onset_above_band_gap_eV": 0.22, "onset_of_direct_absorption_at_10_per_μm_eV": 1.78, "direct_absorption_at_589_nm_per_μm": 18, "efficiency_of_an_ideal_solar_cell_0.5_μm_thick_by_direct_absorption_percent": 8.1}, "ground_state": {"method": "r²SCAN+rVV10", "program": "dft", "energy_above_hull_meV_per_atom": 8, "magnetic_order": "none"}, "notes_on_the_results": {"notes": ["Every transition is moved up by 0.17 eV, which without the coupling would make the least direct gap 0.59 eV, as in HSE06. The coupling narrows r²SCAN's least direct gap by 0.18 eV, to 0.23 eV, which the shift makes 0.40 eV. It narrows r²SCAN's band gap by 0.20 eV, and the same change turns the 0.59 eV in HSE06 into 0.38 eV.", "The polarisations' onsets lie close together: their spread, from where one reaches 1 per μm to where all do, is 0.08 eV.", "Up to 7 eV, the mean ε₂, smoothed by 0.1 eV, has a peak of 14 at 2.8 eV.", "Light of 589 nm lies above the direct gap, so the index there is the real part of a complex one, which we haven't tested and which can change fast with the wavelength. The mean index rises by 0.2382 from 656 to 486 nm, for an Abbe number of 12.4, which doesn't count, since the crystal absorbs at or near those wavelengths.", "Sunlight (AM1.5G) offers 67.1 mA/cm² above the band gap of 0.38 eV, of which a film 500 nm thick on a mirror, with no reflection at its front, absorbs 61.8. With only the radiative loss of a perfect absorber with that gap, a film's efficiency would be 8.1%.", "Without the coupling, by the same functional and shift, absorption would reach 1 per μm at 0.95 eV, which is 0.36 eV above its band gap of 0.59 eV; the spread between polarisations would be 0.35 eV; at 589 nm the absorption would be 12 per μm and the index 3.92; a film's efficiency would be 15.5%.", "The coupling could be strong enough here to have inverted the bands, which this crystal's symmetry wouldn't show. If it has, this isn't an ordinary insulator's spectrum."]}, "run_times": {"this_property": ["r²SCAN single point, 2 runs (10 atoms): 11 s (36 k-points) and 29 s (144 k-points) on 4 vCPUs (Intel Xeon).", "r²SCAN single point with band energies (10 atoms, 80 k-points, bands at 102 k-points): 17 s on 16 vCPUs (Intel Xeon).", "r²SCAN single point with band energies, 4 runs (10 atoms, 80 k-points): from 25 s to 29 s (both of those: bands at 7 k-points) on 4 vCPUs (Intel Xeon), summing to 1.9 min.", "HSE06 single point (10 atoms, 48 k-points): 22 s on 16 vCPUs (Intel Xeon).", "r²SCAN+SOC single point with band energies (10 atoms, 48 k-points, with a search for the band edges over many further k-points): 29 s on 16 vCPUs (Intel Xeon).", "r²SCAN+SOC ground state and band symmetries (10 atoms, 144 k-points): 2.0 min on 16 vCPUs (Intel Xeon).", "r²SCAN+SOC single point with independent-particle optics (10 atoms, 80 k-points, 2,160-point k-mesh for the optics, 296 bands): 13 min on 16 vCPUs (Intel Xeon).", "r²SCAN single point with independent-particle optics (10 atoms, 80 k-points, 2,160-point k-mesh for the optics, 148 bands): 2.0 min on 16 vCPUs (Intel Xeon).", "r²SCAN single point with independent-particle optics (10 atoms, 144 k-points, 148 bands, k·p interpolation between the k-points): 3.6 min on 4 vCPUs (Intel Xeon).", "Together these used 5.3 vCPU-hours."]}}